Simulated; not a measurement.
{"title": "Infrared bands before and after a step. SiH₄(g) → SiH₃* + H*, at two bonded surface atoms (bare Si and bare C) on otherwise H-covered 4H-SiC(11-20)", "sort": "dissociative adsorption", "process": "epitaxy on 4H-SiC from the vapour, or its doping, pretreatment or contamination", "equation": "SiH₄(g) → SiH₃* + H*", "surface": "H-covered 4H-SiC(11-20): the unreconstructed a-plane. Each dangling bond bears H, except at the reacting site. The site is two bonded surface atoms (Si and C), which are bare. What it costs to uncover a site isn't counted. In the equation, * marks a group on the surface.", "molecules": ["silane"], "series": [{"series": "dissociative adsorption, as the face changes (reaction: SiH₄(g) → SiH₃* + H*; crystal: 4H-SiC; cover of the other sites: H)", "what_changes": "the face", "here": "(11-20), at two bonded surface atoms (bare Si and bare C)"}, {"series": "dissociative adsorption, as the reaction changes (crystal: 4H-SiC; face: (11-20); cover of the other sites: H; at two bonded surface atoms (bare Si and bare C))", "what_changes": "the reaction", "here": "SiH₄(g) → SiH₃* + H*"}], "method": {"structures": "The slab has 5 atomic layers, and was built at the bulk's r²SCAN+rVV10 lattice constants. Its lowest layer is held, as is the underside's ending of H. The top's reconstruction and cover were chosen, and weren't tested against others. A learned potential (or in a few steps a rule) proposed the step's product, and r²SCAN+rVV10 in our DFT code relaxed it and the surface before the step. Lower forms may exist. The periodic cell is 10.65 by 10.07 Å at 90°, with about 10 Å of vacuum along z. For this record each method relaxed all but the 32 held atoms again, in that same cell, by our quasi-Newton optimiser on VASP's forces, to 0.015 eV/Å unless a doubt says otherwise.", "dft": "Plane-wave PAW DFT in VASP 6.6.1, with a cutoff of 520 eV, a 2×2 mesh of k-points shifted from Γ by 0.5 and 0.5 of a step, Gaussian smearing of 0.02 eV, a dipole correction, and no spin unless a note says so. A value is r²SCAN+rVV10's unless it names another method.", "vibrations": "Each method's force constants are from central differences of its forces, at ±0.03 Å, or ±0.015 Å for an H on C, N, O, F or another H. Only the atoms whose positions are listed move: the added and the reacting groups, some other groups whose bond to H the step stretches, shortens or turns, and some of the atoms that hold them. The others are held in place, and atoms that a translation of the slab relates share their constants.", "bands": "A band gathers nearby modes with one assignment, and gives their summed intensity and their mean wavenumber, weighted by the intensities of r²SCAN+rVV10's modes. Another method's modes, and those with every moving H replaced by D, are matched by overlap, and left out where that is poor. Modes under 300 cm⁻¹ aren't given, nor the slab's own, nor most that are dark because like groups move out of phase. A band's coupling is the kinetic energy that the held neighbours would have as free masses, as a share of its own. It's stated from 4%, where the band is less sure, and the band is left out from 8%, or from 30% for a ligand's own motion. Some that are given still lie among the slab's own phonons, and would mix with them.", "assignments": "Our code makes the assignments, by each bond's share of the potential energy and the bends' kinetic energies. Shares are rough for bends, and for bonds in a ring or a bridge, so a name with a share under half is unsure too. “On” lists a group's bonded neighbours, and a dash says nothing of a bond's order. Symmetric and antisymmetric compare a bridge's bonds to like atoms, and otherwise the like bonds of the atom that is named first. A skeletal bend changes the directions of the named atom's bonds to heavy atoms. Its share is scaled down above 1100 cm⁻¹, where such motion is mostly recoil. A force constant is the Cartesian one between the bond's two atoms, along the bond, and not a valence one.", "intensities": "An intensity is the usual double-harmonic one, per mole of cells, for only the named directions of the field. The normal one is from the slope of the whole cell's dipole, so it includes the slab's screening, and is that for a field in the vacuum. That slope is found from the forces in fields of ±0.1 V/Å. The in-plane one sums both directions, from PBEsol's Born charges by perturbation theory, with no dipole correction. These are rough on so few k-points, and what their sum misses zero by is taken off the slab's own heavy atoms. ", "anharmonicity": "“With anharmonicity” is an estimate for stretches of H, which takes each bond as a Morse oscillator whose exponent is from DFT's forces at ±0.06 Å, with one exponent for all of a carbon's H. It's rough for hydrogen-bonded groups."}, "known_errors": ["Against 31 measured bands of groups on semiconductors, r²SCAN+rVV10's wavenumbers (with anharmonicity for stretches of H, and otherwise harmonic) are a median 0.6% off, or 12 cm⁻¹, with 12 too high. 30 are within 6%, and the worst is 7% off. Of 23 differences of 20 cm⁻¹ or more between like bands, 23 have the right sign, and their median error is 30%. That passed our marks, which were a median of 2.5%, nine in ten within 6%, four signs in five, and differences to 50%.", "Intensities weren't checked on surfaces. In 21 measured bands of 8 small gases, r²SCAN+rVV10's are a median 18% off, and lie between 0.7 and 1.6 times the measured ones, which are themselves unsure by 10 to 20%.", "On 10 structures, letting one more shell of atoms move moved the bands above 1200 cm⁻¹ by a median of under 0.1% (at most 0.9%), and moved or split the lower ones by a median 0.7% (at most 7.4%). The former's intensities of over 10 km/mol changed by a median of under 1% (at most 87%).", "On 10 structures, a cutoff of 800 eV with finer grids (or on a metal a finer k-mesh and semicore shells) moved the bands above 1200 cm⁻¹ by a median 0.4% (at most 0.9%), and moved or split the lower ones by a median 0.2% (at most 2.1%). The former's intensities of over 10 km/mol changed by a median 3% (at most 25%).", "Wavenumbers are unscaled, and are for this one structure at rest, with its periodic images moving in phase. Overtones, Fermi resonances, line widths, temperature, other conformers and sites, and coupling to groups that are held are all left out."], "before_the_step": {"moving_atoms": "Si₃H₃", "modes_given": "9 of 18", "bands": [{"assignment": "Si–H stretch of SiH on three C", "at": "Si10 Si14", "modes": 2, "harmonic_per_cm": {"r²SCAN+rVV10": 2197, "rev-vdW-DF2": 2130, "PBEsol": 2127}, "with_anharmonicity_per_cm": 2119, "harmonic_with_D_per_cm": 1580, "bond_Å": {"r²SCAN+rVV10": 1.485, "rev-vdW-DF2": 1.497, "PBEsol": 1.5}, "force_constant_eV_per_Å2": 16.2}, {"assignment": "Si–H stretch of SiH on three C", "at": "Si6", "modes": 1, "harmonic_per_cm": {"r²SCAN+rVV10": 2136, "rev-vdW-DF2": 2072, "PBEsol": 2067}, "with_anharmonicity_per_cm": 2055, "harmonic_with_D_per_cm": 1536, "bond_Å": {"r²SCAN+rVV10": 1.494, "rev-vdW-DF2": 1.505, "PBEsol": 1.51}, "force_constant_eV_per_Å2": 15.0}, {"assignment": "bend of SiH on three C", "at": "Si6 Si10 Si14", "coupling_percent": 6, "modes": 6, "harmonic_per_cm": {"r²SCAN+rVV10": 803, "rev-vdW-DF2": 771, "PBEsol": 753}, "range_per_cm": [771, 843], "by_field_per_cm": {"normal": 787, "in_plane": 803}, "harmonic_with_D_per_cm": 601}], "agreement": "rev-vdW-DF2's wavenumbers lie a mean 3.3% below r²SCAN+rVV10's, and it agrees on the order of 1 of 1 pair of bands 20 to 200 cm⁻¹ apart. PBEsol's wavenumbers lie a mean 4.2% below r²SCAN+rVV10's, and it agrees on the order of 1 of 1 pair of bands 20 to 200 cm⁻¹ apart.", "positions_Å": "Si6 6.22 2.56 12.08; Si10 9.76 5.04 12.11; Si14 6.23 7.56 12.11; H102 5.53 2.05 13.31; H104 9.10 4.57 13.35; H108 6.90 7.12 13.36"}, "after_the_step": {"moving_atoms": "Si₅CH₇", "modes_given": "23 of 39", "bands": [{"assignment": "Si–H stretch of SiH₃ on C", "at": "Si111", "modes": 1, "harmonic_per_cm": {"r²SCAN+rVV10": 2275, "rev-vdW-DF2": 2202, "PBEsol": 2184}, "with_anharmonicity_per_cm": 2196, "harmonic_with_D_per_cm": 1637, "bond_Å": {"r²SCAN+rVV10": 1.472, "rev-vdW-DF2": 1.483, "PBEsol": 1.489}, "force_constant_eV_per_Å2": 17.4}, {"assignment": "Si–H stretch of SiH on three C", "at": "Si10 Si14", "modes": 2, "harmonic_per_cm": {"r²SCAN+rVV10": 2226, "rev-vdW-DF2": 2159, "PBEsol": 2133}, "range_per_cm": [2224, 2237], "with_anharmonicity_per_cm": 2150, "harmonic_with_D_per_cm": 1599, "bond_Å": {"r²SCAN+rVV10": 1.481, "rev-vdW-DF2": 1.492, "PBEsol": 1.5}, "force_constant_eV_per_Å2": 16.2}, {"assignment": "Si–H stretch of SiH₃ on C", "at": "Si111", "share_percent": 74, "mixed_with": "Si–H stretch of SiH on three C (26%)", "modes": 2, "harmonic_per_cm": {"r²SCAN+rVV10": 2190, "rev-vdW-DF2": 2120, "PBEsol": 2110}, "range_per_cm": [2184, 2194], "with_anharmonicity_per_cm": 2112, "harmonic_with_D_per_cm": 1576, "bond_Å": {"r²SCAN+rVV10": 1.489, "rev-vdW-DF2": 1.5, "PBEsol": 1.506}, "force_constant_eV_per_Å2": 15.9}, {"assignment": "Si–H stretch of SiH on three C", "at": "Si6 Si9", "share_percent": 77, "mixed_with": "Si–H stretch of SiH₃ on C (23%)", "modes": 2, "harmonic_per_cm": {"r²SCAN+rVV10": 2161, "rev-vdW-DF2": 2092, "PBEsol": 2086}, "range_per_cm": [2155, 2176], "by_field_per_cm": {"normal": 2156, "in_plane": 2161}, "with_anharmonicity_per_cm": 2082, "harmonic_with_D_per_cm": 1551, "bond_Å": {"r²SCAN+rVV10": 1.489, "rev-vdW-DF2": 1.501, "PBEsol": 1.506}, "force_constant_eV_per_Å2": 15.5}, {"assignment": "antisymmetric deformation of SiH₃ on C", "at": "Si111", "modes": 1, "harmonic_per_cm": {"r²SCAN+rVV10": 996, "rev-vdW-DF2": 960, "PBEsol": 928}, "harmonic_with_D_per_cm": 709, "normal_intensity_km_per_mol": {"r²SCAN+rVV10": 0.5, "rev-vdW-DF2": 1.0, "PBEsol": 0.5}}, {"assignment": "umbrella of SiH₃ on C", "at": "Si111", "share_percent": 74, "mixed_with": "bend of SiH on three C (16%)", "modes": 1, "harmonic_per_cm": {"r²SCAN+rVV10": 987, "rev-vdW-DF2": 951, "PBEsol": 922}, "harmonic_with_D_per_cm": 718}, {"assignment": "antisymmetric deformation of SiH₃ on C", "at": "Si111", "modes": 1, "harmonic_per_cm": {"r²SCAN+rVV10": 950, "rev-vdW-DF2": 918, "PBEsol": 892}, "harmonic_with_D_per_cm": 682}, {"assignment": "bend of SiH on three C", "at": "Si6 Si9", "share_percent": 57, "mixed_with": "Si–C stretch of C on four Si (20%)", "modes": 1, "harmonic_per_cm": {"r²SCAN+rVV10": 911, "rev-vdW-DF2": 880, "PBEsol": 867}}, {"assignment": "bend of SiH on three C", "at": "Si6 Si9 Si10 Si14", "share_percent": 74, "mixed_with": "motion of the slab's own bonds (10%); skeletal bend at C on four Si (9%)", "coupling_percent": 5, "modes": 8, "harmonic_per_cm": {"r²SCAN+rVV10": 814, "rev-vdW-DF2": 786, "PBEsol": 772}, "range_per_cm": [781, 874]}, {"assignment": "C–Si stretch of SiH₃ on C", "at": "Si111", "share_percent": 40, "mixed_with": "motion of the slab's own bonds (34%)", "modes": 1, "harmonic_per_cm": {"r²SCAN+rVV10": 767, "rev-vdW-DF2": 740, "PBEsol": 747}, "bond_Å": {"r²SCAN+rVV10": 1.907, "rev-vdW-DF2": 1.92, "PBEsol": 1.905}, "force_constant_eV_per_Å2": 10.1}, {"assignment": "bend of SiH on three C", "at": "Si9", "share_percent": 22, "mixed_with": "motion of the slab's own bonds (39%); skeletal bend at C on four Si (19%)", "coupling_percent": 4, "modes": 1, "harmonic_per_cm": {"r²SCAN+rVV10": 732, "rev-vdW-DF2": 711, "PBEsol": 706}, "normal_intensity_km_per_mol": {"r²SCAN+rVV10": 1.1, "rev-vdW-DF2": 0.6, "PBEsol": 0.7}}, {"assignment": "rock of SiH₃ on C", "at": "Si111", "share_percent": 69, "mixed_with": "motion of the slab's own bonds (18%)", "modes": 1, "harmonic_per_cm": {"r²SCAN+rVV10": 656, "rev-vdW-DF2": 633, "PBEsol": 616}, "harmonic_with_D_per_cm": 500, "normal_intensity_km_per_mol": {"r²SCAN+rVV10": 0.0, "rev-vdW-DF2": 0.0, "PBEsol": 0.0}}, {"assignment": "rock of SiH₃ on C", "at": "Si111", "share_percent": 63, "mixed_with": "motion of the slab's own bonds (25%)", "coupling_percent": 6, "modes": 1, "harmonic_per_cm": {"r²SCAN+rVV10": 604, "rev-vdW-DF2": 582, "PBEsol": 569}, "normal_intensity_km_per_mol": {"r²SCAN+rVV10": 0.8, "rev-vdW-DF2": 0.7, "PBEsol": 0.9}}], "strongest_left_out_for_their_coupling": ["torsion of SiH₃ on C"], "agreement": "rev-vdW-DF2's wavenumbers lie a mean 3.4% below r²SCAN+rVV10's, and it agrees on the order of 27 of 27 pairs of bands 20 to 200 cm⁻¹ apart. PBEsol's wavenumbers lie a mean 4.8% below r²SCAN+rVV10's, and it agrees on the order of 27 of 27 pairs of bands 20 to 200 cm⁻¹ apart.", "positions_Å": "Si6 6.21 2.52 12.08; C8 6.21 4.40 12.18; Si9 4.43 5.05 12.08; Si10 9.81 5.02 12.07; Si14 6.18 7.59 12.07; H102 5.48 2.01 13.28; H104 9.20 4.46 13.30; H108 6.86 7.18 13.32; Si111 6.70 4.71 13.99; H112 3.69 4.57 13.27; H113 5.50 5.20 14.71; H114 7.08 3.40 14.60; H115 7.79 5.65 14.32"}, "difference_spectrum": {"about": "r²SCAN+rVV10's harmonic spectrum of the moving groups alone, after the step less before, for a field along the normal, with Gaussian lines 20 cm⁻¹ wide at half height. These are its largest peaks above 1060 cm⁻¹ that come from the bands given, each as the km/mol of one line of the same height. A band that only shifts makes a loss beside a gain, though one of the two can be too low or too weak to be listed. Gases aren't included. Nor are any groups that were held, whose intensities can change by as much or more, as an adsorbate screens or turns them.", "peaks": [{"per_cm": 2275, "mostly": "Si–H stretch of SiH₃ on C"}, {"per_cm": 2227, "mostly": "Si–H stretch of SiH on three C"}, {"per_cm": 2205, "mostly": "Si–H stretch of SiH on three C"}, {"per_cm": 2187, "mostly": "Si–H stretch of SiH₃ on C"}, {"per_cm": 2159, "mostly": "Si–H stretch of SiH on three C"}, {"per_cm": 2136, "mostly": "Si–H stretch of SiH on three C"}], "held_groups": "By PBEsol's forces in fields of ±0.1 V/Å, and with each bond as a local mode, the held bonds' stretches' summed normal intensity goes from 1 to 1 km/mol for 7 C–H and from 89 to 72 km/mol for 4 Si–H."}, "run_times": ["r²SCAN+rVV10 relaxation in VASP, after a rough warm-up in PBEsol, 2 runs (110 to 115 atoms): 248 to 377 s each on 32 vCPUs (AMD EPYC).", "r²SCAN+rVV10 force constants and dipole derivatives by finite differences in VASP, after a rough warm-up in PBEsol, 6 runs (110 to 115 atoms): 1,691 to 5,170 s each on 32 vCPUs (AMD EPYC).", "r²SCAN+rVV10 forces in two fields along the normal in VASP, after a rough warm-up in PBEsol, 2 runs (110 to 115 atoms): 464 to 492 s each on 32 vCPUs (AMD EPYC, Intel Xeon).", "rev-vdW-DF2 relaxation in VASP, after a rough warm-up in PBEsol, 2 runs (110 to 115 atoms): 520 to 616 s each on 16 vCPUs (AMD EPYC).", "rev-vdW-DF2 force constants and dipole derivatives by finite differences in VASP, after a rough warm-up in PBEsol, 3 runs (110 to 115 atoms): 4,404 to 4,781 s each on 16 vCPUs (AMD EPYC, Intel Xeon).", "rev-vdW-DF2 forces in two fields along the normal in VASP, after a rough warm-up in PBEsol, 2 runs (110 to 115 atoms): 618 to 922 s each on 16 vCPUs (AMD EPYC).", "PBEsol relaxation in VASP, after a rough warm-up in PBEsol, 2 runs (110 to 115 atoms): 436 to 479 s each on 16 vCPUs (AMD EPYC).", "PBEsol force constants and dipole derivatives by finite differences in VASP, after a rough warm-up in PBEsol, 3 runs (110 to 115 atoms): 2,060 to 3,977 s each on 16 vCPUs (AMD EPYC).", "PBEsol Born charges by perturbation theory in VASP, after a rough warm-up in PBEsol, 2 runs (110 to 115 atoms): 1,534 to 1,674 s each on 16 vCPUs (AMD EPYC).", "PBEsol forces in two fields along the normal in VASP, after a rough warm-up in PBEsol, 2 runs (110 to 115 atoms): 492 to 558 s each on 16 vCPUs (AMD EPYC)."]}